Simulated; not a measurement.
{"formula": "SrMgIn3", "space_group": "I-4m2", "property": "surface energy and work function", "of": {"face": "(1 0 1)", "terminations": ["Mg, with In at 0.61 Å beneath it as cut", "Sr, with In at 1.10 Å beneath it as cut"]}, "method": {"name": "r²SCAN on a slab", "program": "dft", "known_error": "In our r²SCAN tests, work functions were 0.2 eV too low on average and up to 0.7 (37 faces of 16 crystals), and five elements' mean surface energies within 21% of measurement; compounds' are untested."}, "notes": ["The surface stress is rough: in our test on one face of a metal, it went from 0.8 to 1.9 N/m with the mesh and the thickness.", "The cut breaks 15.7 Sr–In (3.61 to 3.95 Å), 9.4 Mg–In (2.94 to 3.32 Å), 9.4 Sr–Mg (3.95 Å) and 3.1 In–In (2.94 Å) bonds per nm², for the two new faces together.", "The slab's two sides differ, so its energy and stress are their means, and any pair of numbers is in the order of the terminations.", "The slab is bare and stoichiometric. A learned potential (PET-OMat) chose its cut and starting positions, from which r²SCAN relaxed it, with its middle held. A reconstruction may have been missed, and no other thickness was tried."], "caution": "The crystal's structure or ground state is in some doubt; see the notes after the results.", "values": {"mean_surface_energy_J_per_m2": 0.75, "work_function_eV": [3.98, 2.57], "mean_tensile_surface_stress_averaged_over_directions_N_per_m": 0.8, "outer_atoms_move_out_from_slab_middle_A": [{"Mg": -0.17}, {"Sr": -0.3}]}, "structure": {"cell": {"a": 4.697, "c": 12.68}, "sites": [["Sr", "2a", 0, 0, 0], ["Mg", "2c", 0, 0.5, 0.25], ["In", "2d", 0, 0.5, 0.75], ["In", "4e", 0, 0, 0.389]], "relaxed_in": "r²SCAN", "starting_structure": "a calculated one from the Materials Project", "slab": {"atoms": 20, "thickness_A": 17.6, "surface_cell": {"a": 4.7, "b": 7.16, "gamma": 109.2}}}, "ground_state": {"method": "r²SCAN", "program": "dft", "energy_above_hull_meV_per_atom": 0, "magnetic_order": "none"}, "notes_on_the_results": {"notes": ["Another cut of this face gives 0.74 J/m², as the mean of its two sides.", "The remaining notes are on the crystal's structure and ground state.", "Learned potentials relaxed some other structures of this formula and put them higher, and DFT didn't calculate them, so one may still be lower."]}, "run_times": {"this_property": ["The learned potential PET-OMat, first guess at the structure, which DFT may not use (5 atoms): 12 s on 4 vCPUs (AMD EPYC).", "The learned potential PET-OMat, screening and relaxations of candidate slabs, 4 runs (at most 112 atoms): from 37 s (1 face) to 2.1 min (12 faces) on 16 vCPUs, summing to 4.4 min.", "r²SCAN relaxation in a fixed cell, 6 runs (cell with vacuum): from 17 s (10 atoms, 64 k-points, 5 steps) to 79 s (40 atoms, 24 k-points, 5 steps) on 16 vCPUs (AMD EPYC), summing to 4.4 min.", "r²SCAN single point, 8 runs: from 20 s (10 atoms, 720 k-points) to 1.7 min (40 atoms, 48 k-points, cell with vacuum) on 16 vCPUs (AMD EPYC), summing to 6.8 min.", "r²SCAN single point, 4 runs: from 40 s (10 atoms, 144 k-points, cell with vacuum) to 94 s (5 atoms, 1,656 k-points) on 4 vCPUs (AMD EPYC), summing to 4.3 min.", "Together these used 4.5 vCPU-hours.", "These runs were for 6 cuts of its faces together."]}}